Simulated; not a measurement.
{"formula": "Ac3SbS6", "space_group": "Cmc2_1", "property": "Bader charges", "method": {"name": "r²SCAN+rVV10, with Bader's analysis of the density", "program": "our DFT code", "known_error": "In our tests on over 100 crystals, our DFT code's and VASP's mean charges of an element differed by 0.01 e in the median, and by about 0.3 e at most, in perchlorates, where our DFT code's match a calculation with all the electrons."}, "notes": ["Sites are numbered by element in the order of the structure's list, and are given only where an element's atoms differ by 0.05 e or more.", "A Bader charge is not an oxidation state: in a salt it's usually smaller, and in an alloy it also counts how the atoms share the space.", "Our own script averages the atoms' charges, and gives any maximum of the density on a bond between two like atoms of a non-metal or metalloid to those atoms.", "The values leave out spin–orbit coupling.", "The remaining notes are on the crystal's structure and ground state.", "The gap in r²SCAN+rVV10 is typically 20 to 30% too narrow, by our tests."], "structure": {"cell": {"a": 11.414, "b": 14.275, "c": 7.249}, "sites": [["Ac", "4a", 0, 0.1011, 0], ["Ac", "8b", 0.1866, 0.3963, 0.0735], ["Sb", "4a", 0, 0.3281, 0.6031], ["S", "4a", 0, 0.2704, 0.2338], ["S", "4a", 0, 0.4831, 0.8258], ["S", "8b", 0.1576, 0.2443, 0.7705], ["S", "8b", 0.1632, 0.0213, 0.2853]], "relaxed_in": "r²SCAN+rVV10", "starting_structure": "a calculated one from the Alexandria database"}, "values": {"mean_charges_e": {"Ac": 2.1, "Sb": 1.23, "S": -1.25}, "charges_of_unlike_sites_e": {"S1": -1.26, "S2": -1.24, "S3": -1.15, "S4": -1.37}, "mean_basin_volumes_Å3": {"Ac": 24.9, "Sb": 25.3, "S": 32.5}}, "ground_state": {"method": "r²SCAN+rVV10", "program": "our DFT code", "energy_above_hull_meV_per_atom": 40, "magnetic_order": "none"}, "run_times": {"this_property": ["Our DFT code, r²SCAN+rVV10 single point with Bader charges (20 atoms, 64 k-points): 53 s on 16 vCPUs (Intel Xeon)."]}}